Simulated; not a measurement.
{"formula": "YbS", "space_group": "Fm-3m", "property": "the elastic constants, and the bulk, shear and Young's moduli", "method": {"name": "small strains, starting from the crystal as relaxed in AM05", "program": "VASP 6.6.1", "run_in": "AM05", "as_run": ["VASP strained the relaxed crystal, in AM05."], "in_general": "The cell is strained slightly along each independent direction, its atoms are relaxed, and the elastic constants are read from the stresses, in the ground state's own method and magnetic order. The moduli are Hill's means for a dense polycrystal at 0 K. They say how a perfect crystal gives at first, and nothing of when it yields or breaks. Our DFT code, VASP or ABINIT gives the forces and stresses, and our own scripts fit the constants to them. Outside our DFT code they also relax the atoms, and they correct VASP's stress for its cutoff."}, "notes": ["VASP strained the relaxed crystal, in AM05."], "values": {"bulk_modulus_in_GPa": 69, "shear_modulus_in_GPa": 56, "Young's_modulus_in_GPa": 133}, "structure": {"cell": {"a": 5.472}, "sites": [["Yb", "4a", 0, 0, 0], ["S", "4b", 0.5, 0.5, 0.5]], "relaxed_in": "AM05", "starting_structure": "a measured one from the Crystallography Open Database"}, "notes_on_the_results": {"notes": ["Elastic constants in GPa (atoms relaxed under strains of about 2%): C₁₁ = 188, C₁₂ = 8.9, C₄₄ = 41.0.", "A polycrystal, by Hill's mean: bulk modulus 68.6 GPa, shear modulus 56.4 GPa, Young's modulus 133 GPa, Poisson's ratio 0.18."]}, "run_times": {"this_calculation": ["The learned potential PET-OMat, finite-difference Hessian to precondition DFT's relaxation, 2 runs (2 atoms): 1 to 2 s each on 4 vCPUs (Intel Xeon).", "VASP, AM05 relaxation in a fixed cell for the elastic constants, 2 runs (2 atoms, 21×21×21 k-mesh, 1 step): 2.0 to 3.0 min each on 16 vCPUs (AMD EPYC).", "Together these used 81 vCPU-minutes."]}}